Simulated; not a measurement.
{"formula": "LiTa3O8", "space_group": "C2/c", "property": "point defect", "of": {"defect": "interstitial Li"}, "method": {"name": "DD-RSH-CAM supercell at one k-point, with the atoms held where r²SCAN left them after a search in PBEsol, and corrected for its size", "program": "VASP 6.6.1, with our DFT code for the band gap and the permittivities, and pydefect 0.10.1 for the correction"}, "notes": ["Charges from +1 to −1 were calculated, in a supercell of 96 atoms whose images lie 10.1 Å apart. There, at one mean-value k-point, away from Γ, VASP relaxed six defect structures with PBEsol, and then, with r²SCAN, the best at each charge that the defect held. A relaxation stops, often at its first step in the second functional, once it is predicted to gain under 4 meV more in the first or 8 meV in the second, and that gain is counted. One that runs out of steps may have up to 50 meV left. The size correction (after Kumagai and Oba) uses a static permittivity of 24 to 30 by axis.", "Only its likeliest places were calculated, so a lower one may have been missed. Only the nearest neighbours are listed, so longer bonds may be left out.", "The remaining notes are on the crystal's structure and ground state.", "In a wide-gap oxide of Ti, V, Nb, Ta, Mo or W, the gap in r²SCAN is typically 0 to 15% below the measured edge of absorption, by our tests."], "caution": "The crystal's structure or ground state is in some doubt; see the notes after the results.", "values": {"host_band_gap_eV": 6.08, "stable_charges": [1, 0], "further_charges_may_be_stable": true, "transition_levels": [{"charges": "+1/0", "above_valence_band_eV": 5.46, "below_conduction_band_eV": 0.62}]}, "structure": {"cell": {"a": 9.429, "b": 11.566, "c": 5.045, "beta": 90.94}, "sites": [["Li", "4e", 0, 0.1572, 0.25], ["Ta", "4e", 0, 0.6692, 0.25], ["Ta", "8f", 0.2406, 0.0868, 0.7463], ["O", "8f", 0.1166, 0.3219, 0.0754], ["O", "8f", 0.1167, 0.1969, 0.6048], ["O", "8f", 0.1325, 0.4365, 0.5817], ["O", "8f", 0.1461, 0.0491, 0.064]], "relaxed_in": "r²SCAN", "starting_structure": "a measured one from the Crystallography Open Database"}, "ground_state": {"method": "r²SCAN", "program": "our DFT code", "energy_above_hull_meV_per_atom": 0, "magnetic_order": "none"}, "notes_on_the_results": {"notes": ["VASP then ran DD-RSH-CAM on two of the defect's structures and on the perfect cell, with the atoms held. Those are the states that were stable in r²SCAN or might become so, and the hybrid hasn't tested any other charge. The valence-band top is the perfect cell's highest level, moved by r²SCAN's step from its k-point to the true top, and the gap of 6.1 eV is DD-RSH-CAM's by our DFT code. These values leave out spin–orbit coupling, which narrows the ground state's gap by 0.03 eV. DD-RSH-CAM's share of exact exchange falls from 100% at short range to 21% at long range, which is the inverse of the crystal's electronic permittivity, and is half way between at 0.3 Å. Where a band edge is made of d levels whose shell isn't full, DD-RSH-CAM's gap can be far too wide: by 1 to 3 eV in the monoxides from MnO to NiO (Liu et al., 2020, J. Phys.: Condens. Matter 32, 015502). In our tests it is 0.7 eV too wide in TiO₂, whose shell is empty, and in LiCoO₂, whose cobalt has no moment, it is 6.5 eV where HSE06 gives 4.2.", "As the Fermi level rises through the gap, the defect's charge goes from +1 to 0. (+1/0) lies 5.46 eV above the valence-band top and 0.62 eV below the conduction-band bottom. No negative state was found to be stable in the gap (but no starting structure put a second electron into the first one's distortion).", "Counting from the valence-band top, the study from r²SCAN's energies, in HSE06's gap of 4.9 eV, has (+1/0) at 4.57 eV. That puts (+1/0) 0.37 eV below HSE06's conduction-band bottom. That study's energy at a charge of 0 isn't plain r²SCAN's, whose self-interaction tends to spread a carrier. The trapped electron's energy is taken from its orbital, as calculated in the same structure without that carrier.", "At a charge of +1, it has 6 O at 1.90 to 2.27 Å. At a charge of 0, with one unpaired electron and 64% of the atoms' spin on one Ta, it has 6 O at 1.89 to 2.29 Å.", "With self-interaction taken out, the study in r²SCAN traps an electron 0.37 eV from the conduction-band bottom, at a charge of 0. Methods can differ by half an eV or more on such a carrier, even on one structure.", "The remaining notes are on the crystal's structure and ground state.", "The crystal's relaxation moved far from the starting structure."], "on_the_method": {"known_error": "This sort of defect wasn't checked systematically, but donors' levels deeper than 0.1 eV were 0.4 eV from measured ones on average, and anion vacancies' 0.2 eV."}}, "run_times": {"this_property": ["Our DFT code, r²SCAN DFPT permittivity and Born charges with their ground state (24 atoms, 36 k-points, further k-points of its own for the field's response): 11 s on 16 vCPUs (AMD EPYC).", "Our DFT code, RPA@r²SCAN dielectric matrix at one q-point with its ground state (24 atoms, 2 k-points, 1,147 empty bands, 150 eV screening cutoff): 28 s on 16 vCPUs (AMD EPYC).", "Our DFT code, DD-RSH-CAM single point (24 atoms, 24 k-points): 82 s on 16 vCPUs (AMD EPYC).", "Our DFT code, DD-RSH-CAM's screened stand-in single point with band energies (24 atoms, 24 k-points, bands at 3 k-points): 2.3 min on 16 vCPUs (AMD EPYC).", "Our DFT code, r²SCAN single point (24 atoms, 36 k-points): 11 s on 4 vCPUs (AMD EPYC).", "Our DFT code, HSE06 single point with band energies (24 atoms, 24 k-points, bands at 3 k-points): 90 s on 16 vCPUs (AMD EPYC).", "Our DFT code, r²SCAN single point with band energies (24 atoms, 90 k-points, bands at 4 k-points): 9 s on 16 vCPUs (AMD EPYC).", "Our DFT code, r²SCAN DFPT Γ-point phonons, permittivity and Born charges with their ground state (24 atoms, 36 k-points, further k-points of its own for the field's response): 46 s on 16 vCPUs (AMD EPYC).", "pydefect, finite-size charge corrections, 10 runs: 2 to 4 s each on 4 vCPUs, summing to 26 s.", "Its runs, timed or not, include those on the perfect crystal, and the semilocal search for the defect's structures."]}}